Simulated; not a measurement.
{"formula": "Ge5Se6", "space_group": "C2/m", "property": "Bader charges", "method": {"name": "r²SCAN, with Bader's analysis of the density", "program": "our DFT code", "known_error": "In our tests on over 100 crystals, our DFT code's and VASP's mean charges of an element differed by 0.01 e in the median, and by about 0.3 e at most, in perchlorates, where our DFT code's match a calculation with all the electrons."}, "notes": ["A Bader charge is not an oxidation state: in a salt it's usually smaller, and in an alloy it also counts how the atoms share the space.", "Our own script averages the atoms' charges, and gives any maximum of the density on a bond between two like atoms of a non-metal or metalloid to those atoms.", "Electrons between the atoms, as in an electride, count as an atom's unless the density has a maximum there."], "values": {"mean_charges_e": {"Ge": 0.76, "Se": -0.63}, "mean_basin_volumes_Å3": {"Ge": 17.0, "Se": 27.7}}, "structure": {"cell": {"a": 6.703, "b": 11.729, "c": 6.752, "beta": 109.16}, "sites": [["Ge", "2a", 0, 0, 0], ["Ge", "4g", 0, 0.3206, 0], ["Ge", "4h", 0, 0.1548, 0.5], ["Se", "4i", 0.2404, 0, 0.7431], ["Se", "8j", 0.2434, 0.1685, 0.2447]], "relaxed_in": "r²SCAN", "starting_structure": "a calculated one from the Alexandria database"}, "ground_state": {"method": "r²SCAN", "program": "our DFT code", "energy_above_hull_meV_per_atom": 113, "magnetic_order": "none"}, "run_times": {"this_property": ["Our DFT code, r²SCAN single point with Bader charges (11 atoms, 360 k-points): 25 s on 16 vCPUs (AMD EPYC)."]}}